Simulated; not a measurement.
{"formula": "PuCo2Si2", "space_group": "I4/mmm", "property": "magnetic ground state among collinear orders", "method": {"name": "r²SCAN", "program": "dft", "known_error": "On compounds of Ce, Yb and the actinides in our tests, it told rightly whether a magnet has a net moment or is an antiferromagnet in 29 of 41, and gave moments to 30 of 43 that have no magnetic order."}, "notes": ["The moments are spins alone, and a site's is that within a sphere whose radius is about 0.4 of its atom's shortest bond.", "The values with spin–orbit coupling rest on a further run, with no atom moved and the spins started along c. All the others leave it out.", "A partly filled 5f shell has several states in r²SCAN, and a calculation can end in one that is up to 0.1 eV per atom above the lowest, with another gap and another ranking of the magnetic orders. In our tests, r²SCAN's volumes for metals with moments on plutonium ran from 6% too small to 10% too large.", "The moments on plutonium are the spins alone, without the orbital moment, which opposes the spin and is usually as large or larger. The real moments on plutonium, and their order, may be quite different, and in many such metals they vanish. With five 5f electrons plutonium's real moment is about 1 μB at most, and with six it is zero, so a larger spin here doesn't mean a larger real moment.", "The fillings of the 5f orbitals in these states weren't compared, so some of the difference between them may not be a coupling of the spins.", "DFT can miss strong correlation in the 5f bands of plutonium, so the real states at the Fermi level may be quite different.", "r²SCAN can give a metal moments that are too large, or that the real one lacks, and can choose the wrong order."], "caution": "Some of these results are doubtful; see the notes after them.", "structure": {"cell": {"a": 3.834, "c": 9.977}, "sites": [["Pu", "2a", 0, 0, 0], ["Co", "4d", 0, 0.5, 0.25], ["Si", "4e", 0, 0, 0.3688]], "relaxed_in": "r²SCAN", "starting_structure": "a calculated one from the Materials Project"}, "values": {"magnetic_order": "antiferromagnetic", "kind_of_order_is_decided_in_this_method": true, "net_moment_μB_per_formula_unit": 0.0, "site_moments_μB": {"Pu": [4.7, -4.7]}, "with_spin_orbit": {"sizes_of_spin_moments_μB": {"Pu": 4.46}}, "without_it_on_the_same_k_points": {"sizes_of_spin_moments_μB": {"Pu": 4.69}}, "list_of_orders": [{"order": "the ground state's order (spins opposed in none of the Pu–Pu pairs at 3.85 Å and all at 5.64 Å)", "energy_meV_per_magnetic_atom": -77}, {"order": "spins opposed in half of the Pu–Pu pairs at 3.85 Å and half at 5.64 Å", "energy_meV_per_magnetic_atom": -62}, {"order": "spins opposed in all of the Pu–Pu pairs at 3.85 Å and half at 5.64 Å", "energy_meV_per_magnetic_atom": -48}, {"order": "parallel spins", "energy_meV_per_magnetic_atom": 0}]}, "ground_state": {"method": "r²SCAN", "program": "dft", "energy_above_hull_meV_per_atom": 0}, "notes_on_the_results": {"notes": ["By their coarse meshes of k-points, the list's energies can be several meV off.", "Learned potentials relaxed some other structures of this formula and put them higher, and DFT didn't calculate them, so one may still be lower.", "Spins are parallel out to 5.42 Å, and opposed in all of the Pu–Pu pairs at 5.68 Å and in none at 7.67 Å. The spins form alternating (001) layers, 5.0 Å apart.", "This is the lowest state found from four collinear starts. The list's distances and energies, per Pu, are from rougher runs with fewer k-points, on the structure relaxed from parallel spins. With the two compared states relaxed and with the full k-points, this state lies 78 meV per Pu below parallel spins."]}}